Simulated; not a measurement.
{"formula": "Sr2FeO3Br", "space_group": "P4/nmm", "property": "dielectric response", "method": {"name": "r²SCAN+U+rVV10 (U = 2.5 eV on Fe) finite displacements for the vibrations and the Born charges, by forces and Berry phases, and HSE06 perturbation theory for the electronic permittivity, at 0 K, in its magnetic order and averaged over that order's domains", "program": "dft", "known_error": "In our tests of this method on magnetic insulators in which HSE06 gave a value, most of them with a U, the electronic permittivity was typically 5% from the measured one (12 crystals, whose mean errors reached 10%), and the static one typically 7% (15, many measured at room temperature, whose mean errors reached 21%), but no tested crystal was made of layers or chains."}, "notes": ["Perturbation theory here doesn't take r²SCAN with spin, so the electronic permittivity is HSE06's, on the same structure.", "The indices and the reflectance, at normal incidence, hold well below the gap and above the vibrations, and the polarisability is by Clausius and Mossotti's relation. A single permittivity is a mean over directions, and the single index and the reflectance follow from the mean electronic permittivity. The principal indices are listed lowest first, and the birefringence is their spread.", "Tensors have x along a and y in the plane of a and b, and a Born tensor is that of the atom at its site's listed position, with a row for each direction of the field. An element's sites are numbered in the structure's order.", "The listed frequencies are harmonic, at Γ and transverse, with each degenerate set given once. Stability away from Γ wasn't calculated.", "The remaining notes are on the crystal's structure and ground state.", "In our tests on oxides, the gap in r²SCAN with a U missed measured ones by 0.5 eV on average, and was about as often too wide as too narrow.", "r²SCAN+U+rVV10 can choose the wrong magnetic order, or give one to a crystal that really has none."], "values": {"static_permittivity": 13.6, "electronic_permittivity": 3.98, "ionic_permittivity": 9.63, "refractive_index": 2.0, "principal_refractive_indices": [1.947, 2.019, 2.019], "birefringence": 0.072, "reflectance_below_the_gap": 0.11, "electronic_polarisability_Å3_per_formula_unit": 13.9, "static_permittivity_tensor": [[15.8, 0, 0], [0, 15.8, 0], [0, 0, 9.21]], "electronic_permittivity_tensor": [[4.08, 0, 0], [0, 4.08, 0], [0, 0, 3.79]], "born_charges_e": [{"site": "Sr1", "mean": 2.38, "tensor": [[2.34, 0, 0], [0, 2.34, 0], [0, 0, 2.48]]}, {"site": "Sr2", "mean": 2.45, "tensor": [[2.41, 0, 0], [0, 2.41, 0], [0, 0, 2.52]]}, {"site": "Fe", "mean": 3.47, "tensor": [[3.97, 0, 0], [0, 3.97, 0], [0, 0, 2.47]]}, {"site": "O1", "mean": -2.13, "tensor": [[-1.78, 0, 0], [0, -1.78, 0], [0, 0, -2.83]]}, {"site": "O2", "mean": -2.47, "tensor": [[-2.09, 0, 0], [0, -3.65, 0], [0, 0, -1.68]]}, {"site": "Br", "mean": -1.23, "tensor": [[-1.2, 0, 0], [0, -1.2, 0], [0, 0, -1.28]]}], "infrared_active_frequencies_cm-1": [79, 93, 132, 163, 179, 216, 224, 309, 410, 532, 642], "permittivity_that_each_adds": [1.28, 0.79, 0.55, 2.56, 0.23, 0.24, 0.15, 2.84, 0.38, 0.43, 0.17], "other_optical_frequencies_cm-1": [49, 81, 96, 137, 149, 173, 186, 214, 246, 266, 266, 309, 456, 532, 646], "highest_polar_longitudinal_frequency_cm-1": 693}, "structure": {"origin_choice": 2, "cell": {"a": 3.929, "c": 15.15}, "sites": [["Sr", "2c", 0.25, 0.25, 0.0905], ["Sr", "2c", 0.25, 0.25, 0.3234], ["Fe", "2c", 0.25, 0.25, 0.8048], ["O", "2c", 0.25, 0.25, 0.9299], ["O", "4f", 0.75, 0.25, 0.2168], ["Br", "2c", 0.25, 0.25, 0.5848]], "relaxed_in": "r²SCAN+U+rVV10 (U = 2.5 eV on Fe)", "starting_structure": "a measured one from the Crystallography Open Database"}, "ground_state": {"method": "r²SCAN+U+rVV10", "program": "dft", "energy_above_hull_meV_per_atom": 0, "magnetic_order": "antiferromagnetic"}, "notes_on_the_results": {"notes": ["Of the 9.63 that the ions add to the mean permittivity, 2.84 comes from the vibration at 309 cm⁻¹ (kinetic energy 75% O and 24% Fe), 2.56 from that at 163 cm⁻¹ (45% Sr and 38% O) and 1.28 from that at 79 cm⁻¹ (56% Sr and 39% Br). The polar vibrations' mean frequency, weighted by what each adds and taken over inverse squares, is 142 cm⁻¹.", "The lowest optical vibration's kinetic energy is 48% Sr, 27% Br, 14% Fe and 10% O, and the highest one's 86% O and 14% Fe.", "The structure's symmetry forbids piezoelectricity.", "For comparison, the crystal was relaxed again and calculated wholly in PBEsol, with a U of 3.5 eV on Fe, without dispersion forces. Its volume there is 0.1% smaller. Its gap on the k-mesh is then 2.25 eV. That gives a mean electronic permittivity of 4.77 and a static one of 16.1, with the lowest vibration at 44 cm⁻¹. That relaxation, and any run in PBEsol with phonons or Berry phases, count in this record's times, but not in its values."]}, "run_times": {"this_property": ["r²SCAN+U+rVV10 finite-difference Γ-point phonons with their ground state (28 atoms, 32 k-points, spin-polarised): 5.0 min on 16 vCPUs (AMD EPYC).", "r²SCAN+U+rVV10 single point with Berry-phase polarisation, 19 runs (28 atoms, 72 k-points, spin-polarised): 19 to 60 s each on 16 vCPUs (AMD EPYC), summing to 14 min.", "HSE06 single point (28 atoms, 16 k-points, spin-polarised): 41 s on 16 vCPUs (AMD EPYC).", "HSE06 DFPT permittivity and Born charges with their ground state (28 atoms, 16 k-points, further k-points of its own for the field's response, spin-polarised): 5.5 min on 32 vCPUs (AMD EPYC).", "PBEsol+U single point (28 atoms, 18 k-points, spin-polarised): 16 s on 4 vCPUs (AMD EPYC).", "PBEsol+U relaxation, 2 runs (28 atoms, spin-polarised): 17 s (18 k-points, 7 steps) and 22 s (100 k-points, 2 steps) on 16 vCPUs (AMD EPYC).", "PBEsol+U single point with band energies, 2 runs (28 atoms, 100 k-points, spin-polarised): 17 s (bands at 12 k-points) and 30 s (bands at 39 k-points) on 16 vCPUs (AMD EPYC).", "PBEsol+U DFPT Γ-point phonons, permittivity and Born charges with their ground state (28 atoms, 32 k-points, further k-points of its own for the field's response, spin-polarised): 2.9 min on 16 vCPUs (AMD EPYC).", "Together these used 9.3 vCPU-hours."]}}